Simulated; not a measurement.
{"formula": "Zr2TiSnO8", "space_group": "P2", "property": "electric field gradients and quadrupole couplings", "method": {"name": "r²SCAN", "program": "dft", "known_error": "In our tests on 74 crystals, 83 quadrupole couplings of various elements lay typically 10% from the measured ones, and within 25% four times in five, though small ones can be far off."}, "notes": ["The gradients are for atoms at rest. Vzz is the tensor's principal value of largest size. A coupling is the size of eQVzz/h, for the isotope's tabulated quadrupole moment Q (Stone, IAEA, INDC(NDS)-0833, 2021). A site's number counts its element's sites in the structure's order.", "Spin–orbit coupling is left out, which can move the gradients at and beside Sn. In our tests it moved some heavy elements' by next to nothing, and Bi's in Bi₂Se₃ by over half.", "The remaining notes are on the crystal's structure and ground state.", "In a wide-gap oxide of Ti, V, Nb, Ta, Mo or W, the gap in r²SCAN is typically 0 to 15% below the measured edge of absorption, by our tests."], "caution": "Some of these results are doubtful; see the notes after them.", "values": {"sites": {"Zr1": {"Vzz_1e21_V_per_m2": 4.36, "asymmetry": 0.34, "isotope": "91Zr", "quadrupole_coupling_size_MHz": 18.6, "highest_NQR_line_MHz": 5.45}, "Zr2": {"Vzz_1e21_V_per_m2": 7.25, "asymmetry": 0.37, "isotope": "91Zr", "quadrupole_coupling_size_MHz": 30.9, "highest_NQR_line_MHz": 9.03}, "Ti": {"Vzz_1e21_V_per_m2": -3.93, "asymmetry": 0.14, "Vzz_axis": "at 37° to its shortest bond (to O)", "isotope": "49Ti", "quadrupole_coupling_size_MHz": 23.5, "highest_NQR_line_MHz": 5.02}, "Sn": {"Vzz_1e21_V_per_m2": -5.89, "asymmetry": 0.09}, "O1": {"Vzz_1e21_V_per_m2": 2.22, "asymmetry": 0.85, "isotope": "17O", "quadrupole_coupling_size_MHz": 1.37, "highest_NQR_line_MHz": 0.372}, "O2": {"Vzz_1e21_V_per_m2": 7.66, "asymmetry": 0.37, "isotope": "17O", "quadrupole_coupling_size_MHz": 4.74, "highest_NQR_line_MHz": 1.39}, "O3": {"Vzz_1e21_V_per_m2": 4.42, "asymmetry": 0.85, "isotope": "17O", "quadrupole_coupling_size_MHz": 2.74, "highest_NQR_line_MHz": 0.741}, "O4": {"Vzz_1e21_V_per_m2": 4.27, "asymmetry": 0.72, "isotope": "17O", "quadrupole_coupling_size_MHz": 2.64, "highest_NQR_line_MHz": 0.733}}}, "structure": {"cell": {"a": 4.824, "b": 5.693, "c": 5.15, "beta": 90.73}, "sites": [["Zr", "1a", 0, 0, 0], ["Zr", "1d", 0.5, 0.1359, 0.5], ["Ti", "1b", 0, 0.6456, 0.5], ["Sn", "1c", 0.5, 0.5064, 0], ["O", "2e", 0.2189, 0.9277, 0.6696], ["O", "2e", 0.2297, 0.7189, 0.1882], ["O", "2e", 0.2558, 0.4471, 0.6658], ["O", "2e", 0.2825, 0.2262, 0.1675]], "relaxed_in": "r²SCAN", "starting_structure": "a calculated one from the Materials Project"}, "ground_state": {"method": "r²SCAN", "program": "dft", "energy_above_hull_meV_per_atom": 52, "magnetic_order": "none"}, "notes_on_the_results": {"notes": ["Where the asymmetry is near 1, Vzz's sign and axis say little."]}, "run_times": {"this_property": ["r²SCAN single point with electric field gradients (12 atoms, 256 k-points): 24 s on 4 vCPUs (AMD EPYC)."]}}